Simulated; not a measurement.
{"film": "amorphous In–Ga–Zn oxide (In:Ga:Zn = 1:1:2)", "defect": "one added H", "method": "Plane-wave PAW DFT in VASP 6.6.1, with the potentials In_d, Ga_d_GW, Zn, O and H, at 450 eV, in a periodic amorphous cell of about 72 metal atoms, made self-consistent at the one k-point (¼, ¼, ¼). Each run begins with a rough one in PBEsol, which in a charged cell gives a BRMIX warning, as it starts from neutral atoms. Every run is a single point at a structure that r²SCAN relaxed in our DFT code, in a cell that a learned potential had quenched. A defect's structure is a minimum from a search about one site. It needn't be the lowest there, nor its charge the stable one. The cell has one defect for about 100 O, and a uniform background cancels any charge. Its O are matched to the perfect film's by the least movement, which also names any vacant site, and a distance from the defect is from the nearest of that site and its H. r²SCAN and LAK are meta-GGAs, and HSE06 is a screened hybrid. A shift is a core electron's binding energy, as XPS sees it, less its element's mean in the perfect cell. An initial-state shift has no hole, and is that of the depth of r²SCAN's 1s level, for the metals too. A shift with the hole comes from the cost in total energy of taking an electron from one atom's O 1s, In 3d, Ga 2p or Zn 2p shell and out of the cell, while the valence electrons relax, without spin, and the atoms and the other core electrons are held. That cost less the 1s level's depth is set against its mean over eight O, or two atoms of that metal, drawn at random from the perfect cell, and the difference is added to the initial-state shift. A defect's cell is aligned with the perfect one on the levels of the half of the atoms that lie furthest from the defect. The atoms described are any hydroxyl's O, the nearest metal to any H on metal and, where electrons are trapped, the nearby metal or pair of metals whose spheres gain most s electrons in r²SCAN. Beside an H, those must also match the metals that hold the electrons in our DFT code. If that leaves no O or no metal, the most changed one is added, which is that within 4 Å whose 1s level the defect moves most, up or down. In, Ga and Zn count as bonded to O within 2.65, 2.35 and 2.5 Å, and to H within 2.45, 2.2 and 2.25, and H to O within 1.3.", "film's_making": "The film is modelled by 8 cubic, periodic and stoichiometric cells of 162 atoms, with no surface and no hydrogen of their own. A learned potential cooled each from a melt, at 30 K/ps from 1,900 to 700 K, at no pressure. Most compositions were cooled more slowly, but those like this one then tend to crystallise. r²SCAN relaxed the cells to zero pressure, though a cube keeps a shear stress of about 1 GPa, and aged them: it put a vacancy (neutral, and +2) or a proton at each O, or a hydride beside each metal atom, relaxed, undid that and relaxed again, and kept any form that was over 0.04 eV lower with no O–O or metal–metal bond. A wider search can still find lower ones. A sputtered or ALD film isn't made so, and its structure may differ.", "known_errors": "An initial-state shift can have the wrong sign beside a defect: in our first 450 or so defects, r²SCAN's hole added 0.4 to 1.0 eV at a hydroxyl, and took 0.3 to 1.0 eV from a metal with trapped electrons, 0.2 ± 0.1 from a hydride's metal and 0.1 ± 0.2 from an O beside a vacancy. Beside a charged defect that was alone, with no free carriers, the shifts would be roughly 0.2 eV higher for each positive charge and lower for each negative one, which can be 100% of them, and that isn't added. The few drawn atoms leave the zero of the shifts with a hole unsure by about 0.04 eV, or 8% of a shift of 0.5 eV. In five defects' cells, a cutoff of 600 eV or four k-points moved r²SCAN's shifts by at most 0.01 eV, or 2% of their mean size. Between gases, such shifts were within about 5% of those of PySCF with all electrons, though each metal had only two or three gases. No larger cell was tried, and no second code has repeated a film.", "lab_check": "Against hydroxyls' measured O 1s shifts in eight crystalline hydroxides and oxyhydroxides, r²SCAN's were 14% (0.16 eV) off on average, mostly too small, which passes our bar of 25%. LAK's and HSE06's were 12% off. In amorphous InGaZnO₄, ZnGa₂O₄ and ZnAl₂O₄, seven separations of O 1s from a metal's line, less the same in that metal's own oxide, were 92% (0.23 eV) off in r²SCAN, which misses that bar, though the sources themselves scatter by 0.1 to 0.3 eV. The shifts of metal–metal bonds in GaSe and InSe had the right sign and were 33% too small, but are too few for a test. No shift at a vacancy or a hydride was checked.", "series": "XPS shifts: added H atoms in amorphous In–Ga–Zn oxide (In:Ga:Zn = 1:1:2)", "cell": {"name": "cell 5, site 159", "atoms_with_no_defect": "In18 Ga18 Zn36 O90", "side_Å": 12.83, "film's_density_g/cm³": 5.67}, "charge": "+1", "hydrogen_is": "a hydroxyl", "atoms_within_4_Å_of_the_defect_or_described_below,_by_their_numbers_in_this_cell,_xyz_in_Å": "H 162: 0.00 0.00 0.00; O 147: -0.07 0.89 -0.42; O 159: -0.22 -1.67 0.48; Zn 45: 0.75 0.46 -2.28; Zn 68: -1.99 1.67 -0.01; Ga 21: -1.74 -1.18 1.54; O 136: -2.71 -0.12 0.36; In 3: 1.31 2.46 0.04; Ga 27: 1.26 -1.99 1.52; O 134: 2.13 -0.83 -1.67; O 110: 2.53 -0.64 1.39; O 158: -1.43 -0.08 3.03; O 149: 0.82 2.42 2.17; Zn 63: -0.37 -3.26 -0.78; Ga 26: 3.34 -0.53 -0.27; O 87: -0.64 -0.42 -3.33; O 90: 1.52 2.29 -2.16; Zn 53: -0.83 1.83 2.98; Zn 39: -2.09 -1.43 -2.62; O 84: -1.75 2.87 1.57; O 122: 0.95 -1.75 3.32; O 80: -2.34 2.86 -1.44", "atoms": [{"line": "O 1s of atom 147", "is": "a hydroxyl's O", "neighbours_(and_how_many_O_each_metal_has)": "Zn at 2.08 Å (4 O), Zn at 2.11 Å (4 O), In at 2.13 Å (5 O); H at 0.988 Å", "from_the_defect_Å": 0.99, "in_the_perfect_film": "Zn at 1.92 Å (4 O), Zn at 1.95 Å (4 O), In at 2.02 Å (5 O)", "moved_from_there_Å": 0.17, "initial-state_shift_in_r²SCAN_eV": 1.12, "of_which_the_change_from_the_perfect_film_eV": 1.77, "shift_with_the_hole_eV": {"r²SCAN": 1.62, "LAK": 1.74, "HSE06": 1.66}}, {"line": "Zn 2p of atom 68", "is": "the most changed metal within 4 Å", "neighbours": "O at 1.89, 1.96, 2.00 and 2.11 Å; nearest metal Zn at 3.19 Å", "from_the_defect_Å": 2.59, "in_the_perfect_film": "O at 1.91, 1.95, 2.00 and 2.04 Å; nearest metal Zn at 3.16 Å", "moved_from_there_Å": 0.12, "initial-state_shift_in_r²SCAN_eV": 0.06, "of_which_the_change_from_the_perfect_film_eV": 0.62, "shift_with_the_hole_eV": {"r²SCAN": 0.09, "LAK": 0.06, "HSE06": 0.09}}], "other_atoms_within_4_Å": {"columns": "the atom (and its neighbours), its distance from the defect in Å, its initial-state shift in r²SCAN, and the change in that from the perfect film, in eV", "rows": ["O 159 (Ga2Zn) 1.76 0.68 0.53", "Zn 45 (4 O) 2.44 0.54 0.52", "Ga 21 (4 O) 2.61 -0.03 0.24", "O 136 (Ga2Zn) 2.74 0.32 0.27", "In 3 (5 O) 2.78 0.49 0.57", "Ga 27 (4 O) 2.80 0.24 0.20", "O 134 (Ga2Zn) 2.83 0.48 0.15", "O 110 (InGa2) 2.96 0.56 0.10", "O 158 (GaZn3) 3.35 0.40 0.12", "O 149 (In2Zn2) 3.35 -0.04 0.26", "Zn 63 (4 O) 3.38 0.27 0.22", "Ga 26 (4 O) 3.39 0.38 0.09", "O 87 (GaZn3) 3.42 0.76 0.06", "O 90 (InZn3) 3.49 0.56 0.45", "Zn 53 (4 O) 3.60 0.07 0.15", "Zn 39 (3 O) 3.65 0.58 0.02", "O 84 (Zn4) 3.70 -0.03 0.20", "O 122 (InGaZn2) 3.87 0.33 0.10", "O 80 (GaZn2) 3.97 -0.32 0.20"]}, "initial-state_shifts_in_r²SCAN_of_the_cell's_89_O_other_than_a_hydroxyl's": {"mean_change_from_the_perfect_film_of_the_11_within_4_Å_eV": 0.22, "greatest_eV": {"here": 0.81, "at_the_same_sites_in_the_perfect_film": 0.72}, "number_over_+0.8_eV": {"here": 1, "at_the_same_sites_in_the_perfect_film": 0}}, "rough_addition_to_the_shifts_beside_the_defect_if_it_were_alone,_with_no_background_or_free_carriers,_as_a_point_charge_in_the_film's_calculated_static_permittivity_eV": 0.23, "mean_seconds_for_one_hole_on_16_vCPUs,_with_the_last_two_starting_from_r²SCAN's_orbitals": {"the start in PBEsol": 284, "r²SCAN": 458, "LAK": 527, "HSE06": 2807}, "run_times": ["r²SCAN ground state, with core levels and field gradients, in VASP, 2 runs (162 to 163 atoms): 559 to 745 s each on 16 vCPUs (AMD EPYC).", "single points with a core hole in r²SCAN, then LAK, then HSE06, in VASP, 2 runs (163 atoms): 3,591 to 4,564 s each on 16 vCPUs (AMD EPYC).", "LAK ground state, with core levels and field gradients, in VASP (163 atoms): 1,972 s on 16 vCPUs (AMD EPYC).", "HSE06 ground state, with core levels and field gradients, in VASP (163 atoms): 2,676 s on 16 vCPUs (Intel Xeon)."]}